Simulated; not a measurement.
{"formula": "CuGaCOCl4", "space_group": "P-1", "property": "Seebeck coefficient against doping and temperature", "of": {"carriers": "holes"}, "method": {"name": "Boltzmann equation at a constant relaxation time, on HSE06's bands with spin–orbit coupling, as our own script fitted them to its levels and r²SCAN's", "program": "The DFT code and BoltzTraP2 26.3.1", "known_error": "In our only tests with gaps over 1 eV in r²SCAN, on three oxides and TiCoSb, whose gaps reach 2.2 eV, it fell short of all 14 measured coefficients, typically by a third."}, "notes": ["BoltzTraP2 interpolated the bands from 178 k-points that symmetry leaves distinct, and misses further points near the edges by about 2 meV.", "Each mass is that of one parabolic band with as many holes and the same conductivity or Seebeck coefficient.", "The values without an axis are for grains of all orientations side by side. In so low a symmetry the axes are the conductivity's principal ones, which are found anew at each doping and temperature.", "While one sign of carrier conducts, the coefficient depends on how the relaxation time changes with energy, and not on its length. The second set of values has scattering in proportion to the density of states, which in doped crystals missed measurements by more, nearly always falling short, and sometimes had the wrong sign.", "Doping only moves the Fermi level in the static crystal's bands, which is crude at 10²¹ per cm³. Phonon drag and polarons are left out, and whether the crystal can be so doped or so heated isn't calculated.", "The remaining notes are on the crystal's structure and ground state.", "r²SCAN binds monovalent Cu in halides too weakly against divalent Cu and the metal, by 0.3 to 0.5 eV for each Cu atom in our tests against measurement. So it makes the real CuCl, CuBr and CuI unstable, and halides with less Cu too stable.", "r²SCAN+rVV10 puts Cu's and Ag's filled d levels too high, so such a compound's gap is typically 1 to 2 eV too narrow, and can close."], "caution": "Some of these results are doubtful; see the notes after them.", "values": {"net_doping_per_cm3": [1e+18, 1e+19, 1e+20, 1e+21], "seebeck_coefficient_microvolt_per_K": {"300 K": [755, 557, 358, 156], "600 K": [800, 602, 403, 203], "900 K": [829, 630, 432, 232]}, "seebeck_coefficient_with_scattering_by_density_of_states_microvolt_per_K": {"300 K": [741, 542, 345, 151], "600 K": [805, 607, 408, 212], "900 K": [839, 641, 442, 244]}, "seebeck_coefficient_by_axis_microvolt_per_K": {"best conducting": {"300 K": [761, 562, 364, 160], "600 K": [792, 594, 395, 193], "900 K": [818, 619, 421, 224]}, "second": {"300 K": [740, 542, 343, 141], "600 K": [795, 597, 399, 206], "900 K": [844, 645, 447, 249]}, "third": {"300 K": [778, 580, 382, 185], "600 K": [832, 634, 435, 227], "900 K": [829, 630, 431, 222]}}, "conductivity_over_relaxation_time_1e18_per_ohm_m_s": {"300 K": [0.002, 0.02, 0.2, 1.8], "600 K": [0.0013, 0.013, 0.13, 1.2], "900 K": [0.00096, 0.0096, 0.096, 0.9]}, "conductivity_over_relaxation_time_by_axis_1e18_per_ohm_m_s": {"best conducting": {"300 K": [0.003, 0.03, 0.3, 2.7], "600 K": [0.0019, 0.019, 0.19, 1.7], "900 K": [0.0014, 0.014, 0.13, 1.3]}, "second": {"300 K": [0.0023, 0.023, 0.22, 1.9], "600 K": [0.0013, 0.013, 0.13, 1.2], "900 K": [0.001, 0.01, 0.1, 0.95]}, "third": {"300 K": [0.0008, 0.008, 0.079, 0.72], "600 K": [0.00065, 0.0065, 0.065, 0.61], "900 K": [0.00054, 0.0054, 0.053, 0.49]}}, "fermi_level_below_the_valence_band_top_eV": {"300 K": [-0.18, -0.12, -0.06, 0.0], "600 K": [-0.41, -0.29, -0.17, -0.04], "900 K": [-0.65, -0.47, -0.29, -0.1]}, "conductivity_mass_in_electron_masses": {"300 K": [14, 14, 14, 16], "600 K": [22, 22, 22, 24], "900 K": [29, 29, 29, 31]}, "seebeck_mass_in_electron_masses": {"300 K": [7.6, 7.6, 7.5, 6.5], "600 K": [5.4, 5.4, 5.3, 4.9], "900 K": [4.5, 4.5, 4.4, 4.2]}, "highest_power_factor_over_relaxation_time_1e10_W_per_m_K2_s": {"300 K": 4.6, "600 K": 4.8, "900 K": 4.9}, "doping_at_that_power_factor_per_cm3": {"300 K": 7e+20, "600 K": 1e+21, "900 K": 1e+21}, "seebeck_coefficient_at_that_power_factor_microvolt_per_K": {"300 K": 194, "600 K": 203, "900 K": 232}, "gap_of_these_bands_eV": 5.09}, "structure": {"cell": {"a": 6.909, "b": 6.66, "c": 8.466, "alpha": 69.74, "beta": 84.82, "gamma": 86.34}, "sites": [["Cu", "2i", 0.2426, 0.0258, 0.2264], ["Ga", "2i", 0.2497, 0.2183, 0.761], ["C", "2i", 0.2639, 0.2937, 0.2271], ["O", "2i", 0.2852, 0.4559, 0.237], ["Cl", "2i", 0.017, 0.1828, 0.6112], ["Cl", "2i", 0.2118, 0.5053, 0.8215], ["Cl", "2i", 0.2561, 0.9245, 0.9883], ["Cl", "2i", 0.4794, 0.7903, 0.3949]], "relaxed_in": "r²SCAN+rVV10", "starting_structure": "a calculated one from the Materials Cloud three-dimensional crystals database, as copied in the data set Massive Atomic Diversity"}, "ground_state": {"method": "r²SCAN+rVV10", "program": "dft", "energy_above_hull_meV_per_atom": 75, "magnetic_order": "none"}, "notes_on_the_results": {"notes": ["The holes are so heavy that they may hop rather than move in bands, which the calculation assumes.", "The bands are r²SCAN's, corrected by a fit to HSE06's own levels at 37 k-points. Near the edges the fit misses a point that is left out of it by about 4 meV, on average.", "The bands have a gap of 5.09 eV, against a gap of 3.76 eV in r²SCAN with spin–orbit coupling.", "Within 0.3 eV of their top, the valence bands have maxima at the zone-boundary point k = (0.5, 0, 0) (one valley), at the zone-boundary point k = (0, 0.5, 0) (one valley, 0.09 eV lower) and at the zone-boundary point k = (0, 0, 0.5) (one valley, 0.22 eV lower). Here k is in the reciprocal axes of the conventional cell. Valleys with a barrier of under 15 meV between them count as one.", "The highest power factor is sought among the dopings of 10¹⁷ to 10²¹ per cm³ that give the coefficient the carriers' own sign, and leave the Fermi level within 0.5 eV of the gap. At 600 and 900 K it is still rising at one of those limits.", "The remaining notes are on the crystal's structure and ground state.", "The crystal's relaxation moved far from the starting structure."]}, "run_times": {"this_property": ["r²SCAN single point (16 atoms, 32 k-points): 17 s on 4 vCPUs (AMD EPYC).", "r²SCAN single point (16 atoms, 120 k-points): 14 s on 16 vCPUs (AMD EPYC).", "r²SCAN single point with band energies, 2 runs (16 atoms, 32 k-points): 11 s (bands at 45 k-points) and 19 s (bands at 105 k-points) on 16 vCPUs (AMD EPYC).", "r²SCAN+SOC single point with band energies, 5 runs (16 atoms, 32 k-points): from 13 s (bands at 4 k-points) to 52 s (bands at 79 k-points) on 16 vCPUs, summing to 2.5 min.", "Gaussian-process model of a hybrid's correction to the bands, 3 runs: 2 s each on 4 vCPUs (AMD EPYC), summing to 6 s.", "HSE06+SOC single point with band energies, 2 runs (16 atoms, 12 k-points, light settings): 78 s (bands at 12 k-points) and 97 s (bands at 18 k-points) on 16 vCPUs (AMD EPYC).", "BoltzTraP2, band interpolation and Boltzmann transport (16 atoms, 16 bands, 178 irreducible k-points): 5 s on 4 vCPUs (AMD EPYC).", "BoltzTraP2, band interpolation and search for valleys (16 atoms, 16 bands, 178 irreducible k-points): 2 s on 4 vCPUs (AMD EPYC).", "Together these used 1.7 vCPU-hours."]}}